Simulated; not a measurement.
{"layers_of": "OH", "formula": "HO", "series": "Only the coverage changes.", "face": "Ni₂Al₃(10-11)", "about": "Part of a network of reactions for the thermal atomic layer deposition of Ni2Al3 on itself. The slab was cut from the crystal at rev-vdW-DF2's lattice (a = 4.023, c = 4.895 Å), and is 8.5 Å thick, with its lowest 56% of atoms held and Al outermost. In rev-vdW-DF2 it had the lowest surface energy of 27 endings of 9 low-index faces that aren't polar, each in its smallest cell, at chemical potentials midway between those of the film's equilibria with its two neighbouring solids. In rev-vdW-DF2's tests of this slab with Cl, CO and an adatom, a finer k-mesh than the energies' moved an energy of adsorption by up to 0.01 eV (0.9%), a wider cell (where the site was the same) by 0.01 eV (0.9%), and more held layers by 0.04 eV (2.9%), where the percentages are of those energies' mean size.", "method": "Plane-wave PAW DFT in our DFT code. rev-vdW-DF2 made the structures and vibrations, from starts that learned potentials proposed, and r²SCAN+rVV10, optB88-vdW and RPBE are single points on those structures. optB88-vdW is close kin to rev-vdW-DF2, so their agreement shows little. RPBE has no dispersion, so it binds large fragments too weakly, to the slab and to each other. A star marks what is adsorbed. Energies are electronic, with no zero-point energy unless they say so. PET-MAD ran with D3 dispersion. The slab is Al60Ni30, with its lowest 50 atoms held, in a cell of 1.21 nm² by 25 Å, with a dipole correction. Its k-mesh is 2×2 shifted for structures and 3×3 for energies, which are extrapolated from a Gaussian smearing of 0.2 eV. Each energy had a search for lower electronic states. rev-vdW-DF2's also tested for a magnet, and the other methods have spin only where it found one. Each layer is the lowest that was found with every copy whole and touching the slab, and with no atom of the slab over about 1.8 Å from its site. It has to repeat with the cell, so an order that doesn't fit is missed. Copies may not come within bonding distance, of about 1.25 single bonds, except by metal, Si or B atoms, or as bare P. Nothing here tests a layer against breaking up, or against a compound of the film.", "known_errors": ["Against 9 binding energies of H, O and small molecules on Ru, Rh and Ir, derived from measurements, the mean absolute error was 0.33 eV (29% of the mean size) in rev-vdW-DF2, 0.49 (43%) in r²SCAN+rVV10, 0.33 (29%) in optB88-vdW and 0.29 (25%) in RPBE. In rev-vdW-DF2, all of them were too strong. RPBE's error is mostly that of NH₃ and two alkanes, which it binds too weakly or not at all. In rev-vdW-DF2, 7 differences between them of over 0.2 eV (0.61 on average) were 25% off, and 100% had the right sign. So rev-vdW-DF2 missed our pass mark (0.2 eV and 25%, with differences under 50% off and 85% right in sign). Trends between faces are barely tested. No measured case had a halogen, a precursor or a large ligand, or was on Mo or a compound.", "Against the 7 densest layers seen in vacuum on Ru and Rh, the mean absolute error was 0.10 of a layer (17% of the mean size) in rev-vdW-DF2, 0.14 (23%) in r²SCAN+rVV10, 0.10 (17%) in optB88-vdW and 0.08 (14%) in RPBE. Ours end where one more molecule binds by under 30 kT, partly at assumed temperatures, and Cl's and Br's were 56% and 31% too dense in rev-vdW-DF2, though slow sticking may limit the measured ones. Against 2 measured falls of binding with coverage on Ru, the mean absolute error was 0.18 eV (41% of the mean size) in rev-vdW-DF2, 0.15 (34%) in r²SCAN+rVV10, 0.18 (40%) in optB88-vdW and 0.07 (16%) in RPBE. So rev-vdW-DF2 met our pass mark (20% in the layers, and 0.2 eV and 50% in the falls). No measured case was of a large ligand, or on Mo or a compound.", "For 42 random fragments and faces, a search twice as long from another seed differed by 0.010 eV a copy on average over 216 counts (4% of their mean change with coverage), and 0.24 at worst, where no atom of the slab had moved by over 0.8 Å. Where one had, it was 0.037 eV a copy on average over 69 counts (11% of their mean change with coverage), and 0.23 at worst.", "In 54 random cases with no spin in the narrower cells, VASP's r²SCAN+rVV10 gave the changes in a copy's mean energy with coverage within 0.011 eV of this program's on average (2.4% of their mean size), and 0.05 eV at worst."], "search": "At each count the learned potential PET-MAD began 80 to 128 relaxations, of ordered and random arrangements and of changes to the lowest. Another learned potential also ranked the lowest, with short anneals. DFT relaxed up to 4 of each count, and a lower one may exist.", "reaction": "H2O(g) → OH* + 0.5 H2(g)", "how_to_read": "A further copy's energy is the mean for those added since the row before. Structures have z from the clean slab's highest atom. Distances between copies leave out H. Only the last listed copy vibrates, with everything else still, and it needn't be a typical one.", "clean_face_in_rev-vdW-DF2": {"sides_Å": [[11.72, 0.0], [-5.55, 10.32]], "repeats_of_its_smallest_cell": 5, "work_function_eV": 3.87, "highest_atoms_Å": "Ni -1.27 9.65 -1.27; Ni 0.83 1.39 -1.27; Ni 2.19 7.58 -1.27; Ni 5.64 5.52 -1.28; Ni 9.09 3.45 -1.27; Ni 6.43 2.92 -1.21; Ni 2.98 4.98 -1.21; Ni 9.88 0.86 -1.21; Ni -3.93 9.11 -1.21; Ni -0.48 7.05 -1.21; Al 5.34 1.11 0.00; Al 1.90 3.17 0.00; Al 3.25 9.36 0.00; Al 6.70 7.30 0.00; Al -1.56 5.23 0.00; Al 7.98 1.59 -0.06; Al 4.53 3.67 -0.06; Al 5.88 9.85 -0.06; Al -2.38 7.78 -0.06; Al 1.07 5.72 -0.06; Al 0.63 8.89 -0.01; Al 2.72 0.63 0.00; Al 4.08 6.82 0.00; Al 7.53 4.76 -0.01; Al -0.73 2.70 -0.01"}, "layers": [{"copies": 1, "per_nm²": 0.8, "each_further_copy_eV": {"rev-vdW-DF2": -1.84, "r²SCAN+rVV10": -1.95, "optB88-vdW": -1.93, "RPBE": -1.53, "range": "0.42 eV, 23% of their mean size (0.11 eV without RPBE)", "signs": "agree"}, "in_rev-vdW-DF2": {"copies_by_their_bonds": {"O to 2 Al": 1}, "bonds_to_the_slab_Å": {"O–Al": "1.94 to 1.95"}, "mean_bader_charge_e": -0.94, "work_function_eV": 3.73, "largest_move_of_a_slab_atom_Å": 0.38, "the_last_copy's_wavenumbers_cm-1": "178 266 401 467 817 3608", "structure_Å": "O 7.74 3.20 1.55; H 8.42 3.39 2.22"}}, {"copies": 5, "per_nm²": 4.1, "each_further_copy_eV": {"rev-vdW-DF2": -1.68, "r²SCAN+rVV10": -1.77, "optB88-vdW": -1.79, "RPBE": -1.3, "range": "0.49 eV, 30% of their mean size (0.11 eV without RPBE)", "signs": "agree"}, "mean_of_all_copies_eV": {"rev-vdW-DF2": -1.71, "r²SCAN+rVV10": -1.8, "optB88-vdW": -1.82, "RPBE": -1.34}, "in_rev-vdW-DF2": {"copies_by_their_bonds": {"O to 2 Al": 4, "O to 1 Al": 1}, "bonds_to_the_slab_Å": {"O–Al": "1.80 to 2.01"}, "to_the_nearest_other_copy_Å": "2.89 to 3.10", "mean_bader_charge_e": -0.92, "work_function_eV": 3.75, "largest_move_of_a_slab_atom_Å": 0.59, "the_last_copy_is_bonded": "O to 2 Al", "the_last_copy's_wavenumbers_cm-1": "199 301 388 538 874 3494", "structure_Å": "O 7.99 2.87 1.57; H 8.89 2.86 1.99; O -0.86 2.49 1.90; H -0.44 3.20 2.40; O 1.10 0.12 1.55; H 0.76 0.89 2.07; O 4.33 5.31 1.51; H 5.12 5.51 2.06; O 7.16 5.86 1.39; H 7.92 6.15 1.94"}}, {"copies": 7, "per_nm²": 5.8, "each_further_copy_eV": {"rev-vdW-DF2": -1.6, "r²SCAN+rVV10": -1.73, "optB88-vdW": -1.69, "RPBE": -1.19, "range": "0.54 eV, 35% of their mean size (0.13 eV without RPBE)", "signs": "agree"}, "mean_of_all_copies_eV": {"rev-vdW-DF2": -1.68, "r²SCAN+rVV10": -1.78, "optB88-vdW": -1.78, "RPBE": -1.3}, "in_rev-vdW-DF2": {"copies_by_their_bonds": {"O to 2 Al": 5, "O to 1 Al": 2}, "bonds_to_the_slab_Å": {"O–Al": "1.78 to 1.99"}, "to_the_nearest_other_copy_Å": "2.62 to 2.97", "mean_bader_charge_e": -0.91, "work_function_eV": 3.69, "largest_move_of_a_slab_atom_Å": 0.48, "the_last_copy_is_bonded": "O to 2 Al", "the_last_copy's_wavenumbers_cm-1": "193 279 426 630 906 3538", "structure_Å": "O 1.88 9.50 1.19; H 1.92 10.36 1.72; O -0.87 8.43 1.52; H -0.71 7.77 2.22; O -0.64 2.37 1.89; H -0.47 3.14 2.45; O 7.08 6.04 1.38; H 7.88 6.25 1.90; O 8.01 1.64 1.92; H 8.89 1.67 2.34; O 1.05 0.19 1.57; H 0.68 1.00 2.01; O 4.31 5.33 1.52; H 5.10 5.57 2.04"}}, {"copies": 10, "per_nm²": 8.3, "mean_of_all_copies_eV": {"rev-vdW-DF2": -1.67, "r²SCAN+rVV10": -1.78, "optB88-vdW": -1.78, "RPBE": -1.25}, "in_rev-vdW-DF2": {"copies_by_their_bonds": {"O to 2 Al": 7, "O to 1 Al": 3}, "bonds_to_the_slab_Å": {"O–Al": "1.81 to 1.94"}, "to_the_nearest_other_copy_Å": "2.63 to 2.76", "mean_bader_charge_e": -0.9, "work_function_eV": 3.39, "largest_move_of_a_slab_atom_Å": 0.87, "the_last_copy_is_bonded": "O to 1 Al", "the_last_copy's_wavenumbers_cm-1": "182 204 419 478 659 3695", "structure_Å": "O 8.68 5.37 1.22; H 8.71 6.14 1.85; O 0.65 7.87 1.60; H -0.25 7.79 2.01; O 11.50 -0.27 1.94; H 12.30 -0.54 2.42; O -0.16 5.17 1.21; H -0.15 4.37 1.80; O -0.87 2.71 1.84; H -0.57 1.88 2.27; O 8.02 2.69 1.64; H 8.94 2.78 2.00; O 4.12 8.31 1.17; H 4.83 8.76 1.72; O 5.77 4.27 1.66; H 5.78 3.67 2.42; O 2.72 6.10 1.64; H 2.69 6.73 2.39; O -2.12 7.85 1.93; H -2.48 8.55 2.50"}}, {"copies": 12, "per_nm²": 9.9, "mean_of_all_copies_eV": {"rev-vdW-DF2": -1.65, "r²SCAN+rVV10": -1.77, "optB88-vdW": -1.76, "RPBE": -1.23}, "in_rev-vdW-DF2": {"copies_by_their_bonds": {"O to 2 Al": 8, "O to 1 Al": 4}, "bonds_to_the_slab_Å": {"O–Al": "1.81 to 1.97"}, "to_the_nearest_other_copy_Å": "2.54 to 2.94", "mean_bader_charge_e": -0.89, "work_function_eV": 3.56, "largest_move_of_a_slab_atom_Å": 0.43, "the_last_copy_is_bonded": "O to 2 Al", "the_last_copy's_wavenumbers_cm-1": "180 318 432 647 885 3531", "structure_Å": "O 8.26 0.31 1.29; H 7.47 0.11 1.84; O -2.15 7.73 1.83; H -2.55 8.48 2.32; O -1.07 2.44 1.97; H -0.45 2.98 2.49; O 7.49 6.08 1.22; H 8.26 6.48 1.72; O 4.14 8.15 1.21; H 4.85 8.58 1.77; O -2.80 10.80 1.84; H -3.69 10.66 2.24; O 4.38 5.25 1.58; H 5.07 5.40 2.25; O 5.78 -0.21 1.39; H 4.97 -0.34 1.94; O 6.04 9.94 1.89; H 5.56 10.71 2.27; O 7.97 3.16 1.59; H 8.82 3.17 2.08; O 4.48 2.34 1.19; H 3.74 1.97 1.76; O 0.85 7.28 1.56; H 0.04 7.12 2.10"}}, {"copies": 15, "per_nm²": 12.4, "mean_of_all_copies_eV": {"rev-vdW-DF2": -1.61, "r²SCAN+rVV10": -1.74, "optB88-vdW": -1.72, "RPBE": -1.16}, "in_rev-vdW-DF2": {"copies_by_their_bonds": {"O to 2 Al": 8, "O to 1 Al": 6, "O to 3 Al": 1}, "bonds_to_the_slab_Å": {"O–Al": "1.80 to 2.11"}, "to_the_nearest_other_copy_Å": "2.59 to 2.82", "mean_bader_charge_e": -0.88, "work_function_eV": 3.62, "largest_move_of_a_slab_atom_Å": 0.98, "the_last_copy_is_bonded": "O to 1 Al", "the_last_copy's_wavenumbers_cm-1": "190 238 504 688 861 3496", "structure_Å": "O 8.76 5.29 1.21; H 8.62 6.05 1.82; O 0.64 7.92 1.58; H -0.29 7.84 1.94; O 1.14 10.60 0.86; H 1.16 10.63 1.84; O 6.61 7.04 1.72; H 6.82 7.81 2.28; O 11.54 -0.38 1.89; H 11.09 0.41 2.24; O -0.10 5.22 1.19; H 0.27 4.43 1.67; O 4.41 2.29 1.08; H 3.75 1.88 1.72; O 1.68 3.31 1.77; H 2.21 4.02 2.19; O 8.09 2.53 1.63; H 9.00 2.58 2.04; O 4.09 8.27 1.13; H 4.83 8.68 1.67; O 5.98 4.46 1.67; H 6.04 5.42 1.95; O 2.68 6.10 1.68; H 2.67 6.75 2.41; O -0.96 2.40 1.85; H -0.11 2.61 2.29; O -2.76 10.75 1.87; H -3.62 10.83 2.32; O -2.03 7.94 1.85; H -2.32 8.80 2.24"}}, {"copies": 17, "per_nm²": 14.1, "mean_of_all_copies_eV": {"rev-vdW-DF2": -1.54, "r²SCAN+rVV10": -1.67, "optB88-vdW": -1.65, "RPBE": -1.06}, "in_rev-vdW-DF2": {"copies_by_their_bonds": {"O to 2 Al": 10, "O to 1 Al": 5, "O to 3 Al": 2}, "bonds_to_the_slab_Å": {"O–Al": "1.81 to 2.08"}, "to_the_nearest_other_copy_Å": "2.50 to 2.81", "mean_bader_charge_e": -0.89, "work_function_eV": 3.17, "largest_move_of_a_slab_atom_Å": 1.12, "the_last_copy_is_bonded": "O to 1 Al", "the_last_copy's_wavenumbers_cm-1": "198 316 458 741 901 3396", "structure_Å": "O 8.24 5.87 0.67; H 8.46 6.31 1.55; O 0.88 7.42 1.64; H 0.03 7.22 2.08; O -1.35 4.91 1.78; H -1.49 5.75 2.27; O 0.27 10.11 1.32; H -0.60 10.06 1.83; O 6.32 7.23 1.63; H 6.33 8.15 2.00; O 11.56 -0.38 1.79; H 11.24 0.46 2.19; O 1.03 4.60 1.07; H 0.12 4.66 1.54; O 4.60 2.32 1.17; H 3.75 2.18 1.66; O 2.11 2.08 1.31; H 1.20 2.05 1.74; O 7.93 3.18 1.62; H 8.75 3.53 2.04; O 4.11 8.32 1.07; H 4.70 8.91 1.64; O 5.59 4.75 1.47; H 5.53 4.36 2.36; O 3.24 6.07 1.92; H 3.03 6.74 2.59; O -0.58 2.29 1.77; H -0.85 3.07 2.29; O 8.27 0.35 1.20; H 7.45 0.15 1.73; O -2.35 10.16 1.99; H -2.78 10.61 2.73; O -2.06 7.58 1.88; H -2.29 8.41 2.35"}}, {"copies": 18, "per_nm²": 14.9, "mean_of_all_copies_eV": {"rev-vdW-DF2": -1.5, "r²SCAN+rVV10": -1.63, "optB88-vdW": -1.61, "RPBE": -1.01}, "in_rev-vdW-DF2": {"copies_by_their_bonds": {"O to 2 Al": 9, "O to 1 Al": 6, "O to 3 Al": 3}, "bonds_to_the_slab_Å": {"O–Al": "1.81 to 2.13"}, "to_the_nearest_other_copy_Å": "2.34 to 2.73", "mean_bader_charge_e": -0.89, "work_function_eV": 3.55, "largest_move_of_a_slab_atom_Å": 1.53, "the_last_copy_is_bonded": "O to 2 Al", "the_last_copy's_wavenumbers_cm-1": "220 362 444 518 775 3618", "structure_Å": "O 4.08 6.22 1.94; H 4.86 6.68 2.31; O -0.07 -0.19 1.84; H -0.47 0.62 2.23; O 1.90 2.21 1.51; H 1.00 2.18 1.91; O 5.09 3.92 1.70; H 4.65 4.82 1.99; O -0.83 2.43 1.82; H -1.04 3.29 2.22; O 4.05 1.82 0.67; H 4.03 2.09 1.62; O -1.20 7.97 1.77; H -1.17 7.00 1.96; O 7.64 5.18 2.21; H 7.10 5.97 2.49; O 2.72 10.44 1.14; H 1.92 10.29 1.69; O 6.60 7.45 1.83; H 6.49 8.37 2.17; O 0.26 10.17 1.47; H -0.47 10.15 2.13; O -2.92 9.88 1.69; H -3.81 9.91 2.12; O -3.12 6.61 0.45; H -3.43 6.07 1.31; O 1.01 4.72 1.19; H 0.14 4.75 1.69; O -1.36 5.23 1.77; H -2.18 5.11 2.29; O 7.76 2.58 1.83; H 8.40 2.67 2.57; O 4.54 8.48 0.58; H 4.63 8.67 1.54; O 1.43 7.48 1.48; H 1.37 7.25 2.42"}}, {"copies": 20, "per_nm²": 16.5, "mean_of_all_copies_eV": {"rev-vdW-DF2": -1.41, "r²SCAN+rVV10": -1.54, "optB88-vdW": -1.52, "RPBE": -0.89}, "in_rev-vdW-DF2": {"copies_by_their_bonds": {"O to 2 Al": 10, "O to 1 Al": 6, "O to 3 Al": 4}, "bonds_to_the_slab_Å": {"O–Al": "1.82 to 2.32"}, "to_the_nearest_other_copy_Å": "2.37 to 2.65", "mean_bader_charge_e": -0.88, "work_function_eV": 3.26, "largest_move_of_a_slab_atom_Å": 1.6, "the_last_copy_is_bonded": "O to 2 Al", "the_last_copy's_wavenumbers_cm-1": "245 438 460 679 919 3471", "structure_Å": "O 3.78 8.84 1.19; H 4.46 9.24 1.78; O -5.20 8.85 1.18; H -4.35 9.26 1.56; O 1.52 2.42 2.16; H 1.89 3.12 2.73; O 8.82 2.34 2.00; H 9.03 3.26 2.32; O -0.50 3.47 0.97; H -0.29 3.62 1.92; O 2.42 0.00 1.75; H 2.14 0.79 2.28; O 7.39 0.46 0.75; H 7.08 -0.10 1.54; O -2.40 4.95 2.16; H -1.80 5.32 2.83; O 3.59 2.08 0.41; H 3.46 2.21 1.38; O 5.31 6.67 1.39; H 5.39 7.20 2.21; O 2.51 6.61 1.74; H 2.17 7.43 2.18; O 6.96 4.18 1.61; H 7.63 4.53 2.26; O 1.95 4.48 0.50; H 2.72 4.46 1.19; O 5.71 1.67 1.90; H 5.16 2.40 2.24; O -1.89 8.00 1.84; H -2.26 8.84 2.19; O 8.08 6.49 0.64; H 8.39 6.28 1.57; O 0.76 8.76 1.80; H -0.12 8.70 2.24; O 4.15 4.09 1.70; H 4.64 4.86 2.07; O -0.10 5.84 1.71; H -0.53 6.69 1.98; O 11.03 0.88 1.61; H 11.69 1.23 2.25"}}, {"copies": 21, "per_nm²": 17.4, "mean_of_all_copies_eV": {"rev-vdW-DF2": -1.33, "r²SCAN+rVV10": -1.46, "optB88-vdW": -1.45, "RPBE": -0.81}, "in_rev-vdW-DF2": {"copies_by_their_bonds": {"O to 2 Al": 11, "O to 1 Al": 6, "O to 3 Al": 4}, "bonds_to_the_slab_Å": {"O–Al": "1.78 to 2.25"}, "to_the_nearest_other_copy_Å": "2.37 to 2.61", "mean_bader_charge_e": -0.89, "work_function_eV": 2.91, "largest_move_of_a_slab_atom_Å": 1.57, "the_last_copy_is_bonded": "O to 2 Al", "the_last_copy's_wavenumbers_cm-1": "291 429 568 998 1178 2985", "structure_Å": "O 8.58 2.09 2.02; H 8.82 2.93 2.49; O 6.07 8.62 0.78; H 6.09 8.54 1.75; O -0.58 3.14 1.17; H -0.09 3.10 2.05; O 7.22 0.35 0.62; H 7.13 -0.12 1.50; O 1.38 2.47 2.38; H 2.00 3.01 2.90; O -2.50 4.63 2.38; H -2.03 5.17 3.03; O 4.94 6.65 1.52; H 4.75 5.69 1.77; O 2.08 6.58 1.89; H 1.53 7.34 2.26; O -1.61 10.07 2.39; H -2.20 10.21 3.14; O 0.59 8.69 1.86; H -0.17 9.09 2.34; O 5.50 1.75 1.76; H 5.22 0.96 2.29; O 6.89 4.11 1.58; H 7.60 4.42 2.21; O 3.23 1.86 0.64; H 3.60 2.21 1.48; O 7.80 6.45 0.60; H 8.15 6.58 1.52; O 1.86 4.41 0.55; H 2.51 4.48 1.30; O -2.15 7.56 1.72; H -1.91 8.38 2.20; O 4.17 4.18 1.66; H 4.83 3.70 2.21; O -0.40 5.76 1.33; H -0.92 6.60 1.60; O 10.74 0.60 1.82; H 11.18 0.91 2.63; O 3.45 9.02 1.49; H 4.15 9.56 1.95; O 1.47 0.00 1.74; H 1.49 0.87 2.25"}}], "denser_layers": "With 22 copies PET-MAD's relaxations left no such layer: two copies came within bonding distance (23 starts); one of the slab's atoms left its site (9 starts). DFT didn't try that count. So the last row is where the search ended, and a real layer may saturate before or after it.", "lower_structures": ["In rev-vdW-DF2, with 17 in the cell, a start in which two copies came within bonding distance ended 0.96 eV a cell lower, so that layer is at best metastable.", "In rev-vdW-DF2, with 18 in the cell, a start in which two copies came within bonding distance ended 0.12 eV a cell lower, so that layer is at best metastable.", "In rev-vdW-DF2, with 20 in the cell, a start in which two copies came within bonding distance ended 1.31 eV a cell lower, so that layer is at best metastable.", "In rev-vdW-DF2, with 21 in the cell, a start in which two copies came within bonding distance ended 1.49 eV a cell lower, so that layer is at best metastable."], "whether_the_methods_agree_on_further_copies": {"margin_eV": 0.05, "on_each_member's_sign": {"agree": 3, "disagree": 0}, "on_each_pair's_order": {"agree": 2, "disagree": 0, "too_close_to_tell": 1}}, "doubts": ["Some of these results are doubtful; see the notes after them."], "notes_on_the_results": {"doubts": ["With 10, 15, 17, 18, 20, 21 in the cell, atoms of the slab move by up to 1.6 Å, which the listed structures don't show. So those energies include a lifting of atoms or a rebuilding of the face, which wasn't searched for itself. They can lie several eV a cell above the lowest, so no further copy's energy is listed between such a row and the next."]}, "run_times": ["a search for a fragment's layers with the learned potential PET-MAD (140 atoms): 7,250 s on 16 vCPUs (AMD EPYC).", "anneals by molecular dynamics, and relaxations with a learned potential, and not DFT, 10 runs (92 to 132 atoms): 90 to 154 s each on one shared H100.", "relaxations with a learned potential, and not DFT, 10 runs (92 to 132 atoms): 1 to 3 s each on one shared H100.", "rev-vdW-DF2 relaxation of a slab in our DFT code, 41 runs (90 to 132 atoms): 31 to 612 s each on 16 vCPUs (AMD EPYC, Intel Xeon).", "rev-vdW-DF2 single point on a slab in our DFT code, with a search for lower electronic states, 12 runs (90 to 132 atoms): 43 to 911 s each on 16 vCPUs (AMD EPYC, Intel Xeon).", "r²SCAN+rVV10 single point on a slab in our DFT code, with a search for lower electronic states, 11 runs (90 to 132 atoms): 113 to 363 s each on 16 vCPUs (AMD EPYC, Intel Xeon).", "optB88-vdW single point on a slab in our DFT code, with a search for lower electronic states, 11 runs (90 to 132 atoms): 32 to 94 s each on 16 vCPUs (AMD EPYC, Intel Xeon).", "RPBE single point on a slab in our DFT code, with a search for lower electronic states, 11 runs (90 to 132 atoms): 29 to 179 s each on 16 vCPUs (AMD EPYC, Intel Xeon).", "rev-vdW-DF2 force constants of an adsorbate by finite differences in our DFT code, 10 runs (92 to 132 atoms): 152 to 550 s each on 16 vCPUs (AMD EPYC, Intel Xeon)."]}